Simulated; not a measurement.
{"formula": "Cu2ZnSiTeSe3", "space_group": "Cm", "property": "refractive index and optical absorption", "method": {"name": "r²SCAN by independent particles, moved to HSE06's gap, without excitons, local fields, phonons or spin–orbit coupling", "program": "dft", "known_error": "In our tests on 54 crystals with direct gaps over 1.2 eV, it missed the refractive index measured below the gap by 3% on average, while Abbe numbers were about a quarter too high, and absorption near the edge was often only half the measured."}, "notes": ["If p, d or f levels of Te form a band edge, spin–orbit coupling mixes them, which can shrink the spread between polarisations.", "The onsets share the error of HSE06's gap. In our tests on 80 compounds of Cu or Ag, HSE06 missed the measured gap by 0.35 eV on average, and was usually too narrow.", "The remaining notes are on the crystal's structure and ground state.", "r²SCAN puts Cu's and Ag's filled d levels too high, so such a compound's gap is typically 0.6 to 1.1 eV too narrow, and can close."], "caution": "Some of these results are doubtful; see the notes after them.", "values": {"refractive_index_at_long_wavelengths": 2.85, "electronic_permittivity": 8.14, "refractive_index_at_589_nm": 3.23, "refractive_index_at_589_nm_by_polarisation": {"along b": 3.12, "at 6° from a": 3.2, "nearly perpendicular to the ab plane": 3.36}, "birefringence_at_long_wavelengths": 0.123, "birefringence_at_589_nm": 0.236, "abbe_number": null, "onset_of_direct_absorption_at_1_per_μm_eV": 1.48, "onset_above_band_gap_eV": 0.14, "onset_of_direct_absorption_at_10_per_μm_eV": 2.47, "direct_absorption_at_589_nm_per_μm": 5.8, "efficiency_of_an_ideal_solar_cell_0.5_μm_thick_by_direct_absorption_percent": 28.9}, "structure": {"cell": {"a": 8.013, "b": 7.932, "c": 6.888, "beta": 124.97}, "sites": [["Cu", "4b", 0, 0.2351, 0], ["Zn", "2a", 0.4957, 0, 0.4789], ["Si", "2a", 0.9779, 0, 0.4797], ["Te", "2a", 0.3614, 0, 0.7488], ["Se", "2a", 0.873, 0, 0.7303], ["Se", "4b", 0.3649, 0.264, 0.2343]], "relaxed_in": "r²SCAN", "starting_structure": "a calculated one from the Open Quantum Materials Database"}, "ground_state": {"method": "r²SCAN", "program": "dft", "energy_above_hull_meV_per_atom": 30, "magnetic_order": "none"}, "notes_on_the_results": {"notes": ["Every transition is moved up by 0.67 eV, which makes the least direct gap 1.34 eV, as in HSE06. That is also its band gap.", "The transition across r²SCAN's least direct gap, at Γ, is allowed: its Kane energy 2|p|²/m is 1.27 eV, as a mean over polarisations. Another strong transition lies only 0.12 eV higher, and isn't counted.", "Some polarisation reaches 1 per μm at 1.37 eV, and at 1.67 eV all of them do, a spread of 0.30 eV. The first polarisation lies along b and the last at 23° from c, 90° apart.", "Up to 8 eV, the mean ε₂, smoothed, has a peak of 9.6 at 4.3 eV.", "Light of 589 nm lies above the direct gap, so the index there is the real part of a complex one, which we haven't tested and which can change fast with the wavelength. The mean index rises by 0.1313 from 656 to 486 nm, for an Abbe number of 17.0, which doesn't count, since the crystal absorbs at or near those wavelengths.", "Sunlight (AM1.5G) offers 35.0 mA/cm² above the band gap of 1.34 eV, of which a film 500 nm thick on a mirror, with no reflection at its front, absorbs 30.1. With only the radiative loss of a perfect absorber with that gap, a film's efficiency would be 28.9%.", "Spin–orbit coupling, which is left out, narrows the least direct gap by 0.08 eV, and may move the onsets by as much."]}, "run_times": {"this_property": ["HSE06 single point with band energies (8 atoms, 75 k-points, bands at 3 k-points): 43 s on 16 vCPUs (Intel Xeon).", "r²SCAN single point with independent-particle optics, 2 runs (8 atoms, 200 k-points): 41 s (1 k-point for the optics, 13 empty bands) and 9.8 min (35 empty bands) on 4 vCPUs (AMD EPYC).", "Together these used 53 vCPU-minutes."]}}